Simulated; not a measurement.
{"formula": "La2ScZrP4", "space_group": "P2/m", "property": "optical response and colour of a metal", "method": {"name": "r²SCAN", "program": "dft", "known_error": "In our tests on 21 metals, its reflectance near 633 nm missed the measured one by 4 percentage points in the median, but by 19 to 28 in copper, TiN and AuAl₂, and in an earlier test by 38 in VN."}, "notes": ["The spectrum is that of independent particles, without local fields or spin–orbit coupling. The free electrons' damping isn't calculated, but taken as 0.1 eV. The transitions between bands are smeared by 0.1 eV, and their lifetimes, which would smooth peaks and dips, are left out.", "A reflectance is a flat surface's at normal incidence, and the colour is that of its mirror reflection in daylight. They and ε are means over polarisations. The film is free-standing and has that mean ε, and the sunlight is AM1.5G. The sphere is far smaller than the wavelength, and a value for a range is a mean over photon energy.", "r²SCAN misplaces the f levels of La, so the transitions from or to them are unreliable.", "The lowest plasmon is taken as the first energy at which ε₁ rises through zero with an ε₂ under 2, or under 5 if that zero is sharp. The strongest peak of energy loss can lie far higher."], "values": {"unscreened_plasma_energy_of_free_electrons_eV": 3.74, "least_unscreened_plasma_energy_over_polarisations_eV": 3.66, "polarisation_of_plasmon_and_onset": "none, as they are those of the mean ε", "lowest_plasmon_eV": 0.95, "interband_onset_eV": null, "width_of_clear_window_above_plasmon_eV": 0.09, "reflectance_percent": {"450 nm": 39, "550 nm": 39, "633 nm": 38, "650 nm": 37}, "permittivity_at_633_nm": {"ε1": 11, "ε2": 10}, "interband_ε2": {"0.5 eV": 2.0, "0.75 eV": 0.96, "1 eV": 0.74, "1.25 eV": 5.6, "1.5 eV": 6.8, "2 eV": 11, "3 eV": 10, "5 eV": 8.7}, "colour_CIELAB": {"L*": 69, "a*": -1, "b*": 0, "C*": 2}, "sunlight_absorbed_by_an_opaque_piece_percent": 61, "daylight_through_a_10_nm_film_percent": 35, "width_of_hyperbolic_range_eV": 0.0, "absorption_of_a_small_sphere_in_water_um2_per_um3": {"400 to 700 nm": 12, "700 to 1350 nm": 5.6}, "mean_interband_ε2_from_800_to_2500_nm": 3.2}, "structure": {"cell": {"a": 6.913, "b": 3.99, "c": 6.987, "beta": 109.2}, "sites": [["La", "1a", 0, 0, 0], ["La", "1e", 0.5, 0.5, 0], ["Sc", "1f", 0, 0.5, 0.5], ["Zr", "1g", 0.5, 0, 0.5], ["P", "2m", 0.2414, 0, 0.7187], ["P", "2n", 0.2617, 0.5, 0.2811]], "relaxed_in": "r²SCAN", "starting_structure": "a calculated one from the Alexandria database"}, "ground_state": {"method": "r²SCAN", "program": "dft", "energy_above_hull_meV_per_atom": 42, "magnetic_order": "none"}, "notes_on_the_results": {"notes": ["The free electrons' plasma energy is 3.74 eV (3.8 along b, 3.7 nearly perpendicular to the ab plane and 3.7 at 6° from a). With the transitions between bands, the lowest plasmon lies at 0.95 eV, where the mean ε₁ rises through zero and ε₂, with the free electrons' part, is 2.2. With such a loss a zero counts only if its width is under a fifth of its energy, and this one's width is 0.10 eV, which depends on the assumed damping.", "Up to 8 eV, the mean ε₂ of the transitions between bands has a local peak of 12 at 2.5 eV. It is already over 1 at 0.3 eV, the lowest energy that is looked at, so no onset is given. But it falls under 1 higher up. Counting only energies below 5 eV, it stays there longest from 0.75 eV, and that stretch ends at 1.03 eV. It stays under 1 from the plasmon up to 1.03 eV, which is a clear window of 0.09 eV, less than the transitions are smeared by.", "At 633 nm, depending on the polarisation, the reflectance runs from 36 to 39%, a contrast of 3 points.", "Between 0.5 and 5 eV, a small sphere of it in water absorbs with its most prominent peak at 0.88 eV, where its cross-section for each volume is 33 μm² per μm³ and ε is −3.4 + 2.4i for the polarisation that absorbs most. By 5 eV that cross-section has risen further, to 47. The sphere's plasmon needs ε₁ near −3.5 and a small ε₂.", "From 5.23 eV to 6.20 eV, ε₁ is negative for one polarisation and positive for another. But to count as hyperbolic it has to be larger in size than ε₂ in both, and no such range is 0.05 eV wide. Within that stretch it comes nearest at 5.92 eV, where ε is −0.90 + 7.4i along b and 1.2 + 9.0i perpendicular to the ab plane."]}, "run_times": {"this_property": ["r²SCAN single point with independent-particle optics (8 atoms, 336 k-points, 168-point k-mesh for the optics, 120 bands, k·p interpolation between the k-points): 87 s on 4 vCPUs (AMD EPYC)."]}}